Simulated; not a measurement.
{"formula": "Zn2MnPd2O8", "space_group": "C2/m", "property": "magnetic ordering temperature, exchange couplings and magnons", "method": {"name": "r²SCAN fit to collinear orders' energies, with a classical Monte Carlo", "program": "The DFT code and UppASD 6.0.2", "known_error": "On insulators in our tests, it came within a quarter of the measured ordering temperature for 8 of 17, and was mostly too high."}, "notes": ["These values belong to the calculated collinear order, which may well not be the real one, and another order would have others.", "The couplings are from the energies of collinear orders, with the relaxed crystal held. 10 runs were made, in cells of up to 26 atoms. The k-meshes have 32 to 36 points.", "They are fitted to E = −Σ J e·e over pairs of unit vectors, so a positive J favours parallel spins. There are 5 couplings, out to 7.8 Å, which take in those of longer bonds. They have as many terms as there are energies, so nothing tests the fit.", "The model leaves out anisotropy, which can hold a collinear order against a small gain.", "The Curie–Weiss temperature is much rougher than an ordering temperature, and can have the wrong sign where couplings compete.", "A coupling's neighbours are the number of such pairs that an atom of its first site has, on average.", "With the same couplings, quantum spins S would have mean-field and Curie–Weiss temperatures (S + 1)/S times as large as these classical ones.", "For Cr, Mn, Fe and Ni, r²SCAN's couplings are about 1.2 to 2.2 times too strong (judging by Alaei et al., arXiv:2504.15764). Classical spins order too low, which partly hides that in the temperature.", "The remaining notes are on the crystal's structure and ground state.", "r²SCAN can choose the wrong magnetic order, or give one to a crystal that really has none."], "caution": "Some of these results are doubtful; see the notes after them.", "values": {"neel_temperature_K": 6.8, "mean_field_temperature_K": 16, "curie_weiss_temperature_K": 5.3, "model_keeps_the_order": false, "magnon_bandwidth_meV": null, "mean_spins_with_what_they_induce_μB": {"Mn": 3.0}, "chief_couplings": [{"pair": "Mn–Mn", "distance_Å": 5.03, "neighbours": 2, "spins": "parallel", "J_meV": 1.33}, {"pair": "Mn–Mn", "distance_Å": 5.66, "neighbours": 4, "spins": "half opposed", "J_meV": 0.11}, {"pair": "Mn–Mn", "distance_Å": 5.93, "neighbours": 2, "spins": "opposed", "J_meV": -0.71}, {"pair": "Mn–Mn", "distance_Å": 6.98, "neighbours": 4, "spins": "half opposed", "J_meV": -0.05}, {"pair": "Mn–Mn", "distance_Å": 7.77, "neighbours": 4, "spins": "opposed", "J_meV": -0.04}]}, "structure": {"cell": {"a": 9.649, "b": 5.927, "c": 5.028, "beta": 100.17}, "sites": [["Zn", "4i", 0.2981, 0, 0.9238], ["Mn", "2a", 0, 0, 0], ["Pd", "4h", 0, 0.2504, 0.5], ["O", "4i", 0.105, 0, 0.3533], ["O", "4i", 0.3886, 0, 0.6099], ["O", "8j", 0.1176, 0.2223, 0.8734]], "relaxed_in": "r²SCAN", "starting_structure": "a calculated one, made by putting other elements into a structure from the Materials Project or the Crystallography Open Database and relaxing it with the learned potential PET-OMat"}, "ground_state": {"method": "r²SCAN", "program": "dft", "energy_above_hull_meV_per_atom": 39, "magnetic_order": "antiferromagnetic"}, "notes_on_the_results": {"notes": ["All of one atom's couplings add up to: Mn +4.23 meV. In such a sum each counts as positive where it favours this order. In the model, parallel spins lie 1.4 meV per spin above this order, with the structure held.", "Cooled in UppASD, the model ends in a spiral or canted state, under 0.01 meV per spin below this order. That gain is 0.1% of the cooled state's energy. In that state the Mn–Mn pairs at 5.66 Å that are opposed in this order have a mean cosine of −0.09, and the Mn–Mn pairs at 5.66 Å that are parallel in this order have a mean cosine of +0.17.", "In a classical Monte Carlo (UppASD) the cooled state orders at 6.8 K, against 16 K in mean field. That state isn't the collinear order that was calculated, but is nearly level with it and has no net moment either, so its temperatures are taken for the crystal's. In one direction its order has next to no stiffness, since its layers or chains are hardly coupled or since couplings cancel, and a lone layer or chain of such spins never quite orders. So the Monte Carlo's figure is only an estimate: the temperature at which the order spreads across the finite sample that was simulated, or across one of its layers. Whether and where the real crystal orders would depend on its anisotropy and on quantum fluctuations, which are left out.", "The remaining notes are on the crystal's structure and ground state.", "Without a U, the gap in r²SCAN of a compound with moments on an open d shell can be several times too narrow."]}, "run_times": {"this_property": ["r²SCAN single point, 6 runs (26 atoms, spin-polarised): from 10 s to 15 s (both of those: 36 k-points) on 16 vCPUs (AMD EPYC), summing to 75 s.", "r²SCAN single point, 4 runs (26 atoms, 32 k-points, spin-polarised): 26 to 37 s each on 4 vCPUs (AMD EPYC), summing to 2.0 min.", "UppASD, classical Heisenberg Monte Carlo temperature scan with the model's ground state and spin waves (2 spins and 16 couplings per cell, supercells of some thousands of spins): 1.7 min on 16 vCPUs (AMD EPYC).", "Together these used 56 vCPU-minutes."]}}